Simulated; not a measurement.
{"formula": "W2CuAl5", "space_group": "P4/mmm", "property": "orbital make-up of the electronic states", "method": {"name": "r²SCAN, with Löwdin's projections of the states", "program": "our DFT code", "known_error": "In our tests on 61 crystals, our DFT code and VASP agreed within 0.05 eV on a centre and 1 point on a share nine times in ten, but another choice of orbitals often changes a share by 10 to 60% of itself, and typically moves a centre by 0.1 eV, or by 0.3 for an early metal's d and 0.7 for a metal's p."}, "notes": ["Our DFT code projects the states on free atoms' orbitals, made orthogonal by Löwdin's method, and our own script averages over energy, so counts and shares are approximate.", "A shell's centre is the mean energy of the middle 80% of its filled states, over all its element's atoms, and its marks are the means around their 10% and 90% points. Its count includes its share of the bonds, so a formally empty shell has one too.", "Energies are from the Fermi level, and states are counted down to −12 eV, or −17 for W 5d and Al 3p. A shell may have gaps between its marks, so its centre is a mean and needn't be a level. Weight in a distant band can pull a mark far out, and the centre too.", "Densities of states are of both spins, and are converged to about 5%, except beside narrow peaks and in dips. Those at the Fermi level are averaged over about 0.1 eV, so beside a steep edge they take in its tail.", "The rest of the states lies in shells that aren't named, such as most elements' outer s, or in no orbital, as between the atoms. Most metals' empty p shells aren't projected on, so their neighbours' counts and shares take in part of that weight.", "These states are calculated without spin–orbit coupling, which would split W 5d."], "structure": {"cell": {"a": 3.761, "c": 8.186}, "sites": [["W", "1a", 0, 0, 0], ["W", "1d", 0.5, 0.5, 0.5], ["Cu", "1b", 0, 0, 0.5], ["Al", "1c", 0.5, 0.5, 0], ["Al", "4i", 0, 0.5, 0.2611]], "relaxed_in": "r²SCAN", "starting_structure": "a calculated one from the Materials Project"}, "values": {"filled_shells": {"W 5d": {"electrons_per_atom": 5.5, "centre_eV": -2.57, "lower_mark_eV": -5.6, "upper_mark_eV": -0.9}, "Cu 3d": {"electrons_per_atom": 9.7, "centre_eV": -3.4, "lower_mark_eV": -4.6, "upper_mark_eV": -1.6}, "Al 3p": {"electrons_per_atom": 2.2, "centre_eV": -4.41, "lower_mark_eV": -8.6, "upper_mark_eV": -1.4}}, "states_at_the_fermi_level_per_eV_per_atom": 0.092, "mean_states_per_eV_per_atom_in_ranges_from_the_fermi_level": {"−1.5 to 0 eV": 0.48, "−0.3 to 0 eV": 0.081, "0 to 0.3 eV": 0.11, "0 to 1.5 eV": 0.4}, "shares_at_the_fermi_level_percent": {"W 5d": 60, "Al 3p": 26, "Cu 3d": 6, "the rest": 8}, "states_at_the_fermi_level_per_eV_per_atom_of_its_element": {"W 5d": 0.22, "Cu 3d": 0.044, "Al 3p": 0.039}}, "ground_state": {"method": "r²SCAN", "program": "our DFT code", "energy_above_hull_meV_per_atom": 30, "magnetic_order": "none"}, "notes_on_the_results": {"notes": ["Within 1.5 eV of the Fermi level the density of states, per eV and atom and averaged over about 0.1 eV, is highest (1.03) at −1.40 eV. It stays above half of that from −2.53 to −0.78 eV, which reaches beyond those 1.5 eV. Within 1.5 eV of the Fermi level it is lowest (0.078) at −0.25 eV."]}, "run_times": {"this_property": ["Our DFT code, r²SCAN single point with density of states (8 atoms, 500 k-points, 2,592-point k-mesh for the density of states): 8 s on 16 vCPUs (Intel Xeon)."]}}